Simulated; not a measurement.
{"formula": "Sc3FeC4", "space_group": "Immm", "property": "altermagnetism and spin splitting", "method": {"name": "r²SCAN", "program": "dft", "known_error": "Its classing of a given order agreed with a second analysis for all 137 antiferromagnets in our tests, so it is as sure as the calculated order and structure."}, "notes": ["The remaining notes are on the crystal's structure and ground state.", "r²SCAN can give a metal moments that are too large, or that the real one lacks, and can choose the wrong order."], "values": {"is_altermagnet": false, "largest_spin_moment_within_a_sphere_μB": 2.11}, "structure": {"cell": {"a": 3.448, "b": 4.375, "c": 11.918}, "sites": [["Sc", "2a", 0, 0, 0], ["Sc", "4j", 0.5, 0, 0.3115], ["Fe", "2c", 0.5, 0.5, 0], ["C", "8l", 0, 0.3336, 0.3762]], "relaxed_in": "r²SCAN", "starting_structure": "a measured one from the Crystallography Open Database"}, "ground_state": {"method": "r²SCAN", "program": "dft", "energy_above_hull_meV_per_atom": 0, "magnetic_order": "antiferromagnetic"}, "notes_on_the_results": {"notes": ["In the calculated order, spins are parallel out to 3.45 Å, and opposed in all of the Fe–Fe pairs at 4.38 Å and in all at 5.57 Å. The real crystal's pattern can be another.", "It isn't an altermagnet, since a translation takes one spin's atoms to the other's, which makes the two spins' bands the same at every k-point. None of the orders that were searched is one."]}}